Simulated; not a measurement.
{"material": "amorphous In₆₁Ga₂₁Zn₁₀Sn₈ oxide", "family": "amorphous oxide semiconductors", "design": {"base": "In", "second": "Ga", "second_percent": 21, "third": "Sn", "third_percent": 8, "fourth": "Zn", "fourth_percent": 10}, "nominal_atomic_percent": {"Ga": 8.43, "In": 24.5, "O": 59.84, "Sn": 3.21, "Zn": 4.02}, "method": "One cell of this glass, which learned potentials quenched from the melt and DFT then relaxed. One cell's values scatter about the glass's. Springs kept the hot anions from pairing. So fast a quench leaves more disorder than a real glass has, and the composition may really crystallise or unmix. VASP then calculated the cells in r²SCAN+rVV10 at one k-point, without spin. A cell counts as relaxed if no force is over 0.15 eV/Å. A learned potential proposes how the ions follow a strain or a field, and directions in which it slides are pinned. That can leave one cell's modulus a fifth too high. The moduli are Voigt's averages, an upper bound. Neighbours are counted within 1.32 times the cation's usual distance to its three nearest anions, and their means are over the cations. The mean bond length averages each kind of bond's median. The formation energy is from the elements' crystals and molecules, whose runs had their own cutoff and k-meshes, with no correction. The electrons' responses are plain r²SCAN's. The spectrum is of independent electrons on a finer mesh, with the empty bands raised by HSE06's shift. Tauc's line is fitted where α is 30,000 to 200,000 per cm, and no gap is given where it ends well below the cells' lowest transitions. The index is at 633 nm, from ε∞ in a finite field, with that spectrum's dispersion.", "check_against_measurements": {"summary": "Against measurements on dense films and bulk glasses of oxides and oxynitrides, this method's mean error, and its root-mean-square error in a change, were: density 1% low and 5% (45 cases); Young's modulus 18% low and 21% (29 cases); index 1% high and 3% (34 cases); dielectric constant κ 3% low and 37% (76 cases); Tauc gap 13% low and 23% (31 cases, and 1 with no value). Over amorphous materials of all sorts, they were 1% high and 2% for 50 bond lengths, and 1% high and 13% for 53 coordination numbers. No formation energy or thermal conductivity was compared.", "properties": {"density": {"bar": "met", "least_change_taken_as_resolved": "12%"}, "Young's modulus": {"bar": "missed, with an error in a change of 21% (23% among films), against a bar of 11% and 64% for predicting no change", "least_change_taken_as_resolved": "26%"}, "refractive index": {"bar": "missed, with an error in a change of 4.1% among films, against a bar of 3.5% and 19% for predicting no change", "least_change_taken_as_resolved": "7%"}, "dielectric constant κ": {"bar": "missed, with an error in a change of 37% (45% among films), against a bar of 15% and 90% for predicting no change", "least_change_taken_as_resolved": "57%"}, "mean bond length": {"bar": "missed, with an error in a change of 2.7% among films, against a bar of 2% and 22% for predicting no change", "least_change_taken_as_resolved": "4%"}, "mean coordination number": {"bar": "missed, with an error in a change of 13% (15% among films), against a bar of 10% and 69% for predicting no change", "least_change_taken_as_resolved": "17%"}}}, "atoms_in_the_cell": {"Ga": 8, "In": 24, "O": 58, "Sn": 3, "Zn": 4}, "density_g_per_cm3": 6.671, "youngs_modulus_gpa": 133.631, "mean_coordination": 5.385, "mean_bond_length_angstrom": 2.1, "formation_energy_ev_per_atom": -1.833, "bulk_modulus_gpa": 134.782, "shear_modulus_gpa": 50.058, "failures": [], "structure_from_the_learned_potential": {"cubic_cell_side_angstrom": 10.671, "positions_angstrom": {"Ga": [[5.932, 5.517, 0.906], [1.915, 2.578, 9.499], [10.496, 0.213, 10.331], [5.512, 5.392, 6.015], [8.341, 5.447, 7.816], [8.457, 8.657, 3.004], [9.538, 2.094, 7.675], [9.418, 1.248, 2.284]], "In": [[0.989, 5.055, 7.608], [9.73, 3.522, 10.542], [1.206, 10.567, 7.108], [6.133, 0.237, 6.62], [3.809, 10.609, 9.194], [5.871, 8.113, 9.193], [3.272, 2.786, 6.587], [9.223, 0.005, 5.281], [3.436, 8.101, 6.967], [8.748, 6.686, 0.149], [3.784, 8.146, 1.513], [2.075, 0.826, 1.653], [7.401, 7.372, 5.791], [0.737, 8.578, 2.469], [1.841, 5.266, 1.446], [0.778, 2.876, 4.446], [9.471, 5.66, 3.035], [6.411, 3.092, 8.424], [7.854, 3.271, 5.263], [0.185, 7.395, 5.574], [4.682, 2.514, 0.576], [8.922, 9.005, 8.076], [1.241, 7.996, 9.875], [4.132, 3.273, 3.619]], "O": [[1.817, 7.353, 1.129], [2.269, 4.335, 3.245], [9.926, 9.721, 3.471], [6.245, 2.571, 3.981], [3.011, 3.88, 8.33], [9.445, 7.666, 1.824], [7.624, 7.282, 7.879], [5.453, 4.217, 10.054], [6.381, 4.972, 7.587], [4.551, 9.195, 10.602], [7.988, 1.368, 6.48], [10.319, 9.179, 6.48], [8.197, 0.936, 3.652], [4.93, 9.574, 7.717], [1.492, 3.891, 6.034], [7.64, 5.388, 1.848], [4.091, 4.531, 5.34], [3.933, 7.246, 3.37], [6.685, 7.034, 0.078], [5.307, 2.162, 6.852], [8.669, 3.702, 7.132], [6.71, 9.199, 3.013], [2.795, 1.866, 4.762], [5.128, 10.421, 4.697], [6.368, 1.166, 1.327], [7.642, 9.45, 6.127], [9.949, 6.166, 7.024], [3.068, 1.326, 10.548], [8.673, 5.056, 9.579], [7.32, 9.758, 9.206], [5.313, 4.022, 1.974], [9.003, 0.088, 0.781], [10.625, 1.407, 6.098], [0.48, 1.487, 2.886], [2.571, 9.717, 2.717], [9.879, 8.065, 9.651], [4.057, 1.494, 2.433], [2.409, 9.514, 5.748], [8.848, 7.346, 4.359], [4.136, 6.172, 0.687], [2.063, 6.65, 6.252], [10.445, 5.105, 1.161], [0.754, 6.747, 3.682], [2.218, 9.188, 8.509], [8.241, 2.178, 9.291], [8.65, 2.694, 1.451], [9.534, 3.834, 4.084], [1.732, 6.038, 9.327], [2.467, 1.31, 8.031], [5.274, 7.305, 5.826], [4.356, 6.838, 8.436], [0.241, 3.244, 8.667], [7.084, 5.297, 5.039], [5.603, 1.39, 9.528], [0.545, 1.874, 0.123], [1.015, 9.82, 0.531], [10.104, 0.268, 8.534], [2.7, 3.856, 0.167]], "Sn": [[7.36, 0.683, 10.36], [6.197, 0.621, 3.212], [3.684, 5.31, 9.553]], "Zn": [[2.679, 5.943, 4.455], [7.206, 3.527, 2.381], [5.166, 8.424, 4.17], [3.114, 10.657, 4.397]]}}, "structure_relaxed_by_dft": {"cubic_cell_side_angstrom": 10.655, "positions_angstrom": {"Ga": [[5.932, 5.509, 0.905], [1.914, 2.573, 9.485], [10.478, 0.209, 10.316], [5.496, 5.388, 6.009], [8.323, 5.443, 7.808], [8.434, 8.655, 2.985], [9.529, 2.089, 7.665], [9.402, 1.233, 2.288]], "In": [[0.978, 5.053, 7.595], [9.719, 3.517, 10.535], [1.202, 10.552, 7.084], [6.12, 0.232, 6.619], [3.799, 10.588, 9.176], [5.869, 8.099, 9.173], [3.272, 2.781, 6.579], [9.199, 0.009, 5.266], [3.432, 8.08, 6.955], [8.741, 6.68, 0.145], [3.788, 8.13, 1.518], [2.079, 0.821, 1.653], [7.387, 7.36, 5.775], [0.735, 8.57, 2.457], [1.835, 5.259, 1.456], [0.781, 2.874, 4.444], [9.456, 5.652, 3.036], [6.412, 3.084, 8.408], [7.838, 3.264, 5.259], [0.19, 7.393, 5.555], [4.68, 2.511, 0.569], [8.912, 8.989, 8.052], [1.247, 7.983, 9.861], [4.122, 3.271, 3.612]], "O": [[1.819, 7.339, 1.129], [2.258, 4.311, 3.245], [9.91, 9.732, 3.449], [6.225, 2.575, 3.986], [3.022, 3.863, 8.326], [9.44, 7.666, 1.811], [7.606, 7.278, 7.87], [5.46, 4.21, 10.037], [6.377, 4.967, 7.579], [4.535, 9.172, 10.574], [7.972, 1.362, 6.489], [10.303, 9.169, 6.458], [8.159, 0.938, 3.654], [4.918, 9.548, 7.705], [1.481, 3.87, 6.045], [7.631, 5.386, 1.861], [4.073, 4.523, 5.333], [3.93, 7.216, 3.369], [6.682, 7.038, 0.083], [5.299, 2.16, 6.84], [8.664, 3.702, 7.116], [6.674, 9.192, 2.975], [2.789, 1.865, 4.751], [5.116, 10.407, 4.702], [6.356, 1.168, 1.317], [7.622, 9.433, 6.101], [9.922, 6.168, 7.0], [3.071, 1.318, 10.537], [8.653, 5.043, 9.574], [7.314, 9.743, 9.183], [5.298, 4.015, 1.974], [8.981, 0.07, 0.785], [10.607, 1.408, 6.078], [0.489, 1.491, 2.881], [2.583, 9.694, 2.708], [9.87, 8.051, 9.625], [4.071, 1.469, 2.442], [2.399, 9.482, 5.732], [8.837, 7.349, 4.345], [4.136, 6.168, 0.684], [2.052, 6.633, 6.254], [10.428, 5.099, 1.161], [0.758, 6.729, 3.667], [2.21, 9.175, 8.485], [8.236, 2.176, 9.289], [8.636, 2.689, 1.451], [9.519, 3.822, 4.079], [1.729, 6.025, 9.316], [2.459, 1.304, 8.014], [5.259, 7.3, 5.82], [4.351, 6.819, 8.422], [0.241, 3.244, 8.66], [7.075, 5.29, 5.022], [5.598, 1.38, 9.498], [0.544, 1.871, 0.136], [1.028, 9.805, 0.53], [10.094, 0.267, 8.513], [2.7, 3.846, 0.183]], "Sn": [[7.349, 0.678, 10.34], [6.157, 0.633, 3.205], [3.68, 5.3, 9.542]], "Zn": [[2.678, 5.937, 4.45], [7.197, 3.523, 2.39], [5.148, 8.421, 4.165], [3.102, 10.64, 4.39]]}}, "run_times": ["melt and quench on the learned potential PET-MAD-S 1.6 (with VASP's single points, to correct its pressure), 6 runs (97 to 102 atoms): 2,429 to 5,103 s each on 16 vCPUs (AMD EPYC, Intel Xeon).", "r²SCAN+rVV10 relaxation in VASP, 6 runs (97 to 102 atoms): 996 to 8,469 s each on 16 vCPUs (AMD EPYC).", "r²SCAN response to a field in VASP, 4 runs (97 to 102 atoms): 1,736 to 5,532 s each on 16 vCPUs (AMD EPYC, Intel Xeon).", "r²SCAN response to a field in VASP (again, by damped steps, as the Born charges had missed their sum rule) (102 atoms): 7,826 s on 16 vCPUs (AMD EPYC).", "r²SCAN+rVV10 force constants in VASP, 4 runs (97 to 102 atoms): 1,506 to 2,817 s each on 16 vCPUs (AMD EPYC, Intel Xeon).", "r²SCAN+rVV10 elastic constants in VASP, 6 runs (97 to 102 atoms): 2,647 to 7,245 s each on 16 vCPUs (AMD EPYC).", "HSE06 levels in VASP, 4 runs (97 to 102 atoms): 297 to 587 s each on 16 vCPUs (AMD EPYC).", "r²SCAN optical spectrum in VASP, 4 runs (97 to 102 atoms): 2,457 to 3,369 s each on 16 vCPUs (AMD EPYC)."]}